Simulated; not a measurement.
{"formula": "Rb5Np2Cl12", "space_group": "P-1", "property": "Mössbauer parameters", "of": {"nucleus": "237Np"}, "method": {"name": "r²SCAN", "program": "dft", "known_error": "In our tests its isomer shifts missed 6 measured ones by 6 mm/s on average, of a range of 92."}, "notes": ["The parameters are for atoms at rest. They are calculated with harder PAW data than usual. Velocities are for the γ ray of 59.54 keV. They are calculated without the U, on the structure and in the magnetic order that r²SCAN+U gave. The coupling is eQVzz, for the ground level's tabulated quadrupole moment Q of +3886 mb (Stone, IAEA, INDC(NDS)-0833, 2021).", "The isomer shift is against NpAl₂, from the density at the nucleus by a straight line that is fitted to the measured shifts of 6 sites. So few sites, of which only one is in a metal, make the known error itself unsure. The one of Np(VI) was missed by 16 mm/s when it was left out of the fit. We haven't compared this nucleus's calculated couplings with measured ones.", "Spin–orbit coupling is left out, which can move the gradients at and beside Np. In our tests it moved some heavy elements' by next to nothing, and Bi's in Bi₂Se₃ by over half.", "The gradients are those of the magnetic state, whose order, uneven filling of the orbitals or slight distortion can give a site a gradient or an asymmetry that the structure's symmetry forbids.", "The remaining notes are on the crystal's structure and ground state.", "The ground state's moments on neptunium are the spins alone, without the orbital moments that spin–orbit coupling brings. The real moments on neptunium, and their order, may be quite different, or they may vanish.", "r²SCAN+U can choose the wrong magnetic order, or give one to a crystal that really has none."], "caution": "The crystal's structure or ground state is in some doubt; see the notes after the results.", "structure": {"cell": {"a": 8.151, "b": 8.843, "c": 9.996, "alpha": 63.9, "beta": 86.47, "gamma": 74.85}, "sites": [["Rb", "1a", 0, 0, 0], ["Rb", "2i", 0.0214, 0.7182, 0.5653], ["Rb", "2i", 0.4959, 0.502, 0.7531], ["Np", "2i", 0.4924, 0.007, 0.2439], ["Cl", "2i", 0.2508, 0.3006, 0.1937], ["Cl", "2i", 0.2562, 0.8229, 0.2817], ["Cl", "2i", 0.3051, 0.3313, 0.5687], ["Cl", "2i", 0.3162, 0.7682, 0.9111], ["Cl", "2i", 0.3301, 0.9339, 0.5466], ["Cl", "2i", 0.3356, 0.1576, 0.9348]], "relaxed_in": "r²SCAN+U (U = 1 eV on Np)", "starting_structure": "a calculated one from the Alexandria database"}, "values": {"sites": {"Np": {"isomer_shift_mm_per_s": 15, "quadrupole_coupling_mm_per_s": null}}}, "ground_state": {"method": "r²SCAN+U", "program": "dft", "energy_above_hull_meV_per_atom": 66, "magnetic_order": "ferromagnetic", "kind_of_order_is_decided_in_this_method": false}, "notes_on_the_results": {"notes": ["At Np the calculation gives a quadrupole coupling eQVzz of −39.60 mm/s, from Vzz = −20.2 at 44° to its shortest bond (to Cl) and η = 0.91, with Vzz in 10²¹ V/m².", "No quadrupole coupling is given as a value, since the f shell may be partly filled, and this calculation can't be relied on for which of its orbitals are filled.", "No hyperfine field is given, since at Np it usually comes mostly from the 5f electrons' orbital moment, which needs spin–orbit coupling.", "The remaining notes are on the crystal's structure and ground state.", "The crystal's relaxation moved far from the starting structure.", "The crystal's relaxation began in space group C2/m with 19 atoms in the primitive cell, and didn't keep that symmetry.", "The magnetic order is undecided, since the lowest states are too close to rank with confidence.", "The electrons with a U may settle in several states, and this is the lowest that a search found in this cell. An order of f orbitals can distort a crystal far more here than it really does.", "The crystal comes out as a metal with its U, which suits insulators: a U favours moments, and an order of charges or orbitals that would open a gap can be missed."]}, "run_times": {"this_property": ["r²SCAN single point, 2 runs (19 atoms, spin-polarised): 43 s (18 k-points) and 3.5 min (150 k-points) on 16 vCPUs (Intel Xeon).", "r²SCAN single point with electric field gradients (19 atoms, 336 k-points, spin-polarised, 800 eV cutoff): 5.8 min on 32 vCPUs (AMD EPYC).", "r²SCAN single point with electric field gradients (19 atoms, 150 k-points, spin-polarised, 800 eV cutoff): 11 min on 16 vCPUs (Intel Xeon).", "Together these used 7.1 vCPU-hours."]}}